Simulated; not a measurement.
{"formula": "Pd7InS2", "space_group": "I4/mmm", "property": "relaxed structure and formation energy", "method": {"name": "r²SCAN", "program": "dft", "known_error": "On compounds other than oxides and halides in our tests, it missed measured formation enthalpies by 0.06 eV per atom and volumes by 1.6% on average. Its competing phases and elements may have used any of our builds. Put on one zero, their energies agreed within 0.13 meV per atom in nine of ten, but about one magnetic run in fifty ended in another state."}, "notes": ["A learned potential took the relaxation's first steps, and DFT finished it. No distortion of lower symmetry was looked for, except any that an order of spins or orbitals brings, so the crystal may be unstable against one.", "The hull is built from a list of measured and predicted phases of these elements, in the same method. Most of those were relaxed by a learned potential and then loosely by DFT, which in a few left the potential's cell as it was.", "In our tests the cohesive energies of 22 transition metals missed by 0.4 eV per atom on average, and a compound carries its elements' errors in proportion.", "The states at the Fermi level are averaged over about 0.1 eV.", "A label such as Pd1 counts that element's sites, in the structure's order.", "Our list of phases has no other structure of this formula, so none was compared."], "structure": {"cell": {"a": 4.034, "c": 19.562}, "sites": [["Pd", "2a", 0, 0, 0], ["Pd", "4d", 0, 0.5, 0.25], ["Pd", "8g", 0, 0.5, 0.1023], ["In", "2b", 0, 0, 0.5], ["S", "4e", 0, 0, 0.1733]], "relaxed_in": "r²SCAN", "before_relaxation": {"source": "a calculated one from the Alexandria database", "space_group": "I4/mmm", "cell": {"a": 4.058, "c": 19.77}, "sites": [["Pd", "2a", 0, 0, 0], ["Pd", "4d", 0, 0.5, 0.25], ["Pd", "8g", 0, 0.5, 0.1029], ["In", "2b", 0, 0, 0.5], ["S", "4e", 0, 0, 0.1734]]}}, "values": {"formation_energy_eV_per_atom": -0.311, "energy_above_hull_meV_per_atom": 93, "cohesive_energy_eV_per_atom": 4.01, "band_gap_eV": 0.0, "states_at_fermi_level_per_eV_per_atom": 0.59, "unenhanced_sommerfeld_coefficient_mJ_per_K2_per_mol_of_atoms": 1.38, "density_g_per_cm3": 9.64, "volume_Å3_per_atom": 15.92, "magnetic_order": "none", "dimensions_of_bonding": 3, "is_polar": false, "nearest_neighbours_Å": {"Pd–S": 2.45, "Pd–In": 2.84, "Pd–Pd": 2.84}, "neighbours": {"Pd1": "8 Pd at 2.84 Å and 4 In at 2.85 Å [cuboctahedron]", "Pd2": "4 S at 2.51 Å and 6 Pd (4 at 2.85 and 2 at 2.89 Å) [PdS₄ tetrahedron]", "Pd3": "2 S at 2.45 Å (111° apart), 7 Pd (2 at 2.84, 4 at 2.85 and 1 at 2.89 Å) and 2 In at 2.84 Å", "In": "12 Pd (8 at 2.84 and 4 at 2.85 Å) [cuboctahedron]", "S": "8 Pd (4 at 2.45 and 4 at 2.51 Å) [SPd₈ cube]"}, "lowest_mixture_of_other_formulas": [{"formula": "Pd16S7", "space_group": "I-43m", "share_of_atoms": 0.511, "formation_energy_eV_per_atom": -0.315, "structure_is_from": "the Materials Project"}, {"formula": "Pd3In", "space_group": "I4/mmm", "share_of_atoms": 0.4, "formation_energy_eV_per_atom": -0.503, "structure_is_from": "the Materials Project"}, {"formula": "PdS", "space_group": "P4_2/m", "share_of_atoms": 0.089, "formation_energy_eV_per_atom": -0.467, "structure_is_from": "the Materials Project"}], "energy_above_that_mixture_meV_per_atom": 93}, "notes_on_the_results": {"notes": ["Through its 4 S, Pd2 shares edges with 6 Pd, and corners with 16 Pd (Pd–S–Pd 107 to 178°). Through its 2 S, Pd3 shares an edge with 1 Pd, and corners with 12 Pd (Pd–S–Pd 71 to 178°). That count leaves out In.", "The formation energy is relative to fcc Pd (ferromagnetic in r²SCAN, unlike the real metal; the moments lower that metal by about 10 meV per Pd atom), tetragonal In and orthorhombic S₈.", "No lower state came from starting with parallel or opposed spins."]}, "run_times": {"relaxation_and_ground_state": ["The learned potential PET-MAD, first guess at the structure, which DFT may not use (10 atoms): 13 s on 4 vCPUs (Intel Xeon).", "r²SCAN single point, 9 runs: from 9 s (10 atoms, 243 k-points, light settings) to 39 s (20 atoms, 100 k-points, spin-polarised, light settings) on 4 vCPUs (Intel Xeon), summing to 2.5 min.", "r²SCAN single point, 2 runs (20 atoms, 100 k-points, spin-polarised, light settings): 21 to 32 s each on 16 vCPUs (Intel Xeon).", "r²SCAN relaxation (10 atoms, 243 k-points, 7 steps): 17 s on 4 vCPUs (Intel Xeon).", "r²SCAN single point with band energies (10 atoms, 288 k-points, bands at 157 k-points): 16 s on 16 vCPUs (Intel Xeon).", "Together these used 30 vCPU-minutes."]}}